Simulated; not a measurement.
{"property": "migration barrier of a dopant or an impurity", "host": "GaP", "host_structure": "zinc-blende", "guest": "Na", "defect": "interstitial Na", "charge": 1, "unpaired_electrons": 0, "choice_of_charge": "Only this charge was tried. It needn't be the stable one at a given Fermi level.", "definition": "The highest point of the lowest path that was found on which the guest can travel without end in at least one direction, counted from the defect's lowest form (a form is a relaxed local minimum), at a fixed charge and spin. As for diffusion in equilibrium, the path needn't pass through that form, though a guest that starts there has to get out of it first. The guest may take a host atom's site while that atom stays beside it (within 3.3 Å for the lowest form, unless the path has a lower one, and about 4.7 Å on the way, or 0.3 Å more in the larger cell). It leaves out the energy to form the defect, and any trapping at others.", "method": "Plane-wave PAW DFT in our DFT code, on the host's r²SCAN lattice, with the supercell fixed and all atoms free. Forms were relaxed from many starts and joined by climbing-image elastic bands, in r²SCAN at 420 eV, in 64 sites with 2×2×2 k-points. The search then went on from its low forms and hops in 216 sites with one mean-value k-point. In all it took 43 relaxations and 10 bands in r²SCAN. r²SCAN's barrier is from single points on the deciding structures, at 520 eV with 2×2×2 k-points. HSE06's adds to each of those the change from r²SCAN to HSE06 in the 64-site cell, where both relaxed the forms and the bands. HSE06 had no search of its own. The barrier has no spin polarisation. Single points at 420 eV, with the searches' k-points, then tested the lowest form and the highest saddle against r²SCAN's triplet and, if that lay under 2.5 eV above, against a start with opposite spins. Warnings about magnetism can come from those. A charged cell has a uniform background, and no correction, which would nearly cancel in a barrier. There is no zero-point, thermal, spin–orbit or added dispersion term.", "known_errors": "Against measured barriers of interstitials, r²SCAN missed 13 in covalent semiconductors, mostly silicon, by 0.11 eV on average (at worst 0.75 too low); 5 of H, Li and He in TiO₂, SnO₂ and In₂O₃ by 0.42 eV on average (at worst 1.15 too low); and 10 loosely measured ones, most in nitrides, by 0.43 eV on average (at worst 1.15 too low). HSE06 did about as well. None was of a halogen or in HfO₂, ZrO₂ or Al₂O₃, and a measured barrier can include trapping or be along a harder direction. The search can miss a lower form or path. A second one, with other random starts and twice the effort, moved 3 of 97 barriers by over 0.1 eV. VASP, on the same structures, came within 0.02 eV of 18 r²SCAN barriers of closed-shell defects in hosts with a gap, on average, and 0.11 at worst.", "migration_barrier_eV": {"r2SCAN": 1.13, "HSE06": 1.12}, "r2SCAN_barrier_is_for_travel": "in all three dimensions", "directions": {"about": "These are r²SCAN's as relaxed, and those by extent count from form A. Directions and planes are in the conventional cell, and stand for their equivalents, which together may span more dimensions than one path does. All but the lowest had a lighter search, and so are upper bounds.", "r2SCAN_barriers_by_extent_of_travel_eV": {"in all three dimensions": 1.13}}, "path": {"about": "Structures and energies here are r²SCAN's as relaxed, before the final single points, and energies count from form A. A letter stands for all of a form's copies by symmetry, and a hop may be taken either way. Up to five of the lowest forms are listed, with those on the path. Other atoms than those named may lie well off their sites.", "forms": {"A": {"r2SCAN_energy_eV": 0.0, "is": "Na between the sites. Nearest to the guest are 4 Ga at 2.56 Å and 6 P at 2.75 Å."}, "B": {"r2SCAN_energy_eV": 0.14, "is": "Na between the sites. Nearest to the guest are 4 P at 2.48 Å and 6 Ga at 2.82 Å."}}, "hops": [{"hop": 1, "between": ["B", "A"], "largest_moves": "Na by 2.4 Å", "r2SCAN_energies_along_it_eV": [0.14, 0.59, 1.13, 0.82, 0.2, 0.0], "is_the_highest": true}], "a_sequence_of_hops_that_repeats": [1, 1], "at_the_highest_saddle": "Nearest to the guest are 3 P at 2.43 Å and 3 Ga at 2.52 Å."}, "r2SCAN_as_relaxed_by_sites_in_the_supercell_eV": {"64": 1.15, "216": 1.13, "64, for the larger cell's form and saddle": 1.15}, "structures": {"about": "The cells are the host's r²SCAN ones. The atoms are those within 4.5 Å of the guest, in Å from it, as r²SCAN relaxed them. The saddle needn't lie beside the lowest form.", "space_group": "F-43m (216)", "conventional_cell_ang": [[5.451, 0.0, 0.0], [0.0, 5.451, 0.0], [0.0, 0.0, 5.451]], "supercell_ang": [[0.0, -16.353, 0.0], [-16.353, 0.0, 0.0], [0.0, 0.0, -16.353]], "lowest_form": ["Na 0.00 0.00 0.00", "Ga -1.48 -1.47 -1.48", "Ga 1.47 1.48 -1.48", "Ga -1.48 1.48 1.47", "Ga 1.48 -1.47 1.48", "P 0.00 -2.75 0.00", "P 0.00 0.00 2.75", "P 2.75 0.00 0.00", "P -2.75 0.00 0.00", "P 0.00 0.00 -2.75", "P 0.00 2.75 0.00"], "highest_saddle": ["Na 0.00 0.00 0.00", "P 2.16 0.78 0.79", "P -0.78 -2.16 0.79", "P -0.79 0.79 -2.16", "Ga 0.76 2.28 -0.76", "Ga -2.28 -0.76 -0.76", "Ga 0.76 -0.76 2.28", "P 1.98 -1.98 -1.98", "Ga 0.64 -0.64 -3.41", "Ga 3.41 -0.64 -0.64", "Ga 0.64 -3.41 -0.64", "Ga -2.05 2.05 2.04", "P -0.69 0.69 3.45", "P -3.45 0.69 0.69", "P -0.69 3.45 0.69"]}, "warnings_in_any_run_including_those_set_aside": {"cutoff_below_recommended": "The cutoff of 420 eV is below the recommended 500 eV.", "neb_end_point": "The first end point is at least 0.136 eV higher than another geometry on the same side of the energy maximum, so the barrier from this end point is underestimated.", "lost_moment": "An atom or the cell lost its initial magnetic moment."}, "run_times": ["a first look at one charge, with several r²SCAN relaxations side by side, in our DFT code (65 atoms): 299 s on 16 vCPUs (AMD EPYC).", "a stretch of the search, which is many r²SCAN relaxations and elastic bands, in our DFT code, 2 runs (65 to 217 atoms): 1,744 to 2,027 s each on 16 vCPUs (AMD EPYC).", "r²SCAN single point, in our DFT code, 2 runs (65 atoms): 53 to 55 s each on 16 vCPUs (AMD EPYC).", "r²SCAN single point, at the higher cutoff and on the finer mesh, in our DFT code, 3 runs (217 atoms): 218 to 348 s each on 16 vCPUs (AMD EPYC).", "relaxations in r²SCAN and then in HSE06, in our DFT code, 2 runs (65 atoms): 128 to 150 s each on 16 vCPUs (AMD EPYC).", "elastic bands in r²SCAN and then in HSE06, with their ends' relaxations, in our DFT code (65 atoms): 602 s on 16 vCPUs (AMD EPYC).", "HSE06 single point, in our DFT code (65 atoms): 151 s on 16 vCPUs (AMD EPYC).", "r²SCAN single points that test a closed shell against spin-polarised states, in our DFT code (217 atoms): 716 s on 16 vCPUs (AMD EPYC).", "r²SCAN and HSE06 single points that test a closed shell against spin-polarised states, in our DFT code, 2 runs (65 atoms): 832 to 1,043 s each on 16 vCPUs (AMD EPYC)."]}